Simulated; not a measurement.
{"formula": "C20H36N4O10", "space_group": "P-1", "property": "orbital make-up of the electronic states", "method": {"name": "r²SCAN+rVV10, with Löwdin's projections of the states", "program": "our DFT code", "known_error": "In our tests on 61 crystals, our DFT code and VASP agreed within 0.05 eV on a centre and 1 point on a share nine times in ten, but another choice of orbitals often changes a share by 10 to 60% of itself, and typically moves a centre by 0.1 eV, or by 0.3 for an early metal's d and 0.7 for a metal's p."}, "notes": ["Our DFT code projects the states on free atoms' orbitals, made orthogonal by Löwdin's method, and our own script averages over energy, so counts and shares are approximate.", "A shell's centre is the mean energy of the middle 80% of its filled states, over all its element's atoms, and its marks are the means around their 10% and 90% points. Its count includes its share of the bonds, so a formally empty shell has one too.", "Energies are from the valence-band top, and states are counted down to −12 eV. A shell may have gaps between its marks, so its centre is a mean and needn't be a level. Weight in a distant band can pull a mark far out, and the centre too.", "The shares of the highest filled and the lowest empty state are means over any states that are degenerate with them. Those within 0.3 eV can differ, since a flatter band nearby can outweigh that state.", "The rest of the states lies in shells that aren't named, such as most elements' outer s, or in no orbital, as between the atoms.", "The remaining notes are on the crystal's structure and ground state.", "The gap in r²SCAN+rVV10 is typically 20 to 30% too narrow, by our tests."], "caution": "Some of these results are doubtful; see the notes after them.", "structure": {"cell": {"a": 4.744, "b": 7.971, "c": 16.291, "alpha": 96.8, "beta": 96.04, "gamma": 107.94}, "sites": [["C", "2i", 0.0657, 0.4412, 0.4732], ["C", "2i", 0.1321, 0.5091, 0.3918], ["C", "2i", 0.1988, 0.6861, 0.134], ["C", "2i", 0.2014, 0.0745, 0.691], ["C", "2i", 0.2358, 0.8836, 0.8836], ["C", "2i", 0.244, 0.9775, 0.7606], ["C", "2i", 0.2755, 0.4052, 0.3358], ["C", "2i", 0.3622, 0.5635, 0.102], ["C", "2i", 0.3784, 0.7938, 0.8361], ["C", "2i", 0.4344, 0.5728, 0.0141], ["H", "2i", -0.036, 0.0547, 0.6731], ["H", "2i", 0.0726, 0.487, 0.6451], ["H", "2i", 0.0396, 0.0826, 0.8556], ["H", "2i", 0.0903, 0.6959, 0.5398], ["H", "2i", 0.1902, 0.8784, 0.9469], ["H", "2i", 0.2001, 0.5736, 0.2365], ["H", "2i", 0.2709, 0.4357, 0.5085], ["H", "2i", 0.2223, 0.4282, 0.1069], ["H", "2i", 0.3159, 0.218, 0.7089], ["H", "2i", 0.2314, 0.5581, 0.9714], ["H", "2i", 0.2846, 0.6475, 0.4049], ["H", "2i", 0.3307, 0.1834, 0.4537], ["H", "2i", 0.2712, 0.9995, 0.483], ["H", "2i", 0.2881, 0.0272, 0.6369], ["H", "2i", 0.4068, 0.2959, 0.9887], ["H", "2i", 0.4768, 0.6927, 0.8475], ["H", "2i", 0.4341, 0.4102, 0.8531], ["H", "2i", 0.4769, 0.8056, 0.7112], ["O", "2i", 0.1233, 0.6728, 0.2084], ["O", "2i", 0.1343, 0.7925, 0.0925], ["O", "2i", 0.3397, 0.1261, 0.5033], ["O", "2i", 0.3123, 0.4483, 0.2639], ["O", "2i", 0.3598, 0.282, 0.3602], ["N", "2i", 0.154, -0.0036, 0.8353], ["N", "2i", 0.3813, 0.8541, 0.7606]], "relaxed_in": "r²SCAN+rVV10", "starting_structure": "a measured one from the Crystallography Open Database"}, "values": {"filled_shells": {"C 2p": {"electrons_per_atom": 2.7, "centre_eV": -4.46, "lower_mark_eV": -8.3, "upper_mark_eV": -1.0}, "H 1s": {"electrons_per_atom": 0.6, "centre_eV": -5.1, "lower_mark_eV": -9.6, "upper_mark_eV": -1.8}, "O 2p": {"electrons_per_atom": 4.8, "centre_eV": -2.89, "lower_mark_eV": -7.3, "upper_mark_eV": -0.3}, "N 2p": {"electrons_per_atom": 3.7, "centre_eV": -5.85, "lower_mark_eV": -10.5, "upper_mark_eV": -1.8}}, "shares_within_0.3_eV_of_the_valence_band_top_percent": {"O 2p": 55, "C 2p": 37, "N 2p": 3, "H 1s": 2, "the rest": 2}, "shares_within_0.3_eV_of_the_conduction_band_bottom_percent": {"C 2p": 50, "N 2p": 22, "H 1s": 11, "O 2p": 10, "the rest": 8}, "shares_of_the_highest_filled_state_percent": {"C 2p": 83, "N 2p": 6, "O 2p": 6, "H 1s": 4, "the rest": 1}, "shares_of_the_lowest_empty_state_percent": {"C 2p": 46, "N 2p": 18, "O 2p": 14, "H 1s": 14, "the rest": 8}}, "ground_state": {"method": "r²SCAN+rVV10", "program": "our DFT code", "energy_above_hull_meV_per_atom": 108, "magnetic_order": "none"}, "notes_on_the_results": {"notes": ["What a shell has below the lowest energy that is counted, as in the 2s bands of N, O and F, is left out, so its count can be short. That limit may run through a band here, so the marks and centres of N 2p may depend on it."]}, "run_times": {"this_property": ["Our DFT code, r²SCAN+rVV10 single point with density of states (70 atoms, 72 k-points, 384-point k-mesh for the density of states): 2.5 min on 16 vCPUs (AMD EPYC)."]}}